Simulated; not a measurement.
{"reaction": "ZrCl3(OSiH3) → ZrCl3 + OSiH3", "what": "Loss of OSiH3 from trichloro(siloxo)zirconium as a radical, in the gas", "ligands": {"OSiH3": "siloxo"}, "about": "Each species is calculated as one uncharged molecule in vacuum, in its lowest form found, whatever its form in a real solid, liquid or vapour. Molecules are chosen to fill series, and some have never been made.", "series": ["Loss of OSiH3 from MCl3(OSiH3) as a radical, in the gas", "Loss of X from ZrCl3X as a radical, in the gas"], "method": {"program": "The DFT code, in Gaussian basis sets, with all electrons and scalar relativity (X2C).", "structures": "Shapes, conformers and spins were searched with the learned potential OrbMol-v2. The lowest few of each spin were then relaxed in PBE0-D3(BJ), which also gave the harmonic vibrations. That used x2c-TZVPPall on C and H, and the energies' basis on other atoms.", "energies": "Single points on those structures, each with a search for lower electronic states, in x2c-TZVPPall (quadruple zeta from K on) with added diffuse functions, and with no counterpoise correction. Open shells are unrestricted, and so is a singlet where that lowers it. Each species has the spin that is lowest in ωB97M-V, which is the main method. ωB97M(2) is a double hybrid. Its second-order term can fail badly for a partly filled d shell, above all in the first row.", "CCSD(T)": "On restricted Hartree–Fock orbitals, in x2c-TZVPPall, plus MP2's change on going to x2c-QZVPPall with added diffuse functions. Hf to Hg instead have cc-pwCVTZ-PP and cc-pwCVQZ-PP, with core potentials. The valence is correlated, with any shells just under it, and the rest is frozen. It isn't extrapolated to a complete basis.", "thermal_terms": "An ideal gas at 1 bar, of rigid rotors with PBE0-D3(BJ)'s unscaled harmonic vibrations. The entropy of modes under about 100 cm⁻¹ is damped by Grimme's formula. Only one conformer counts, so entropies and free energies of floppy molecules are rough. All the methods share these terms, and the spin–orbit shift.", "charges_and_bond_orders": "Intrinsic charges and spin populations come from the DFT code's own form of intrinsic atomic orbitals, and bond orders are Wiberg–Mayer indices in similar orbitals.", "spin_orbit_coupling": "Its shift is that of self-consistent two-component PBE0, in a triple-zeta basis with spin–orbit core potentials on heavy atoms. A light degenerate radical has its first-order lowering instead, and a free F, Cl or Br atom has its hydride's shift plus that lowering (an atom's from the DFT code's built-in PBE atom)."}, "check_against_measurements": "This reaction counts as unchecked, as the check had too few cases like it. On 30 measured transition metals' bond enthalpies (nearly all to F, Cl or methyl, and none of them to Zr or Hf), ωB97M-V is off by a mean of 18 kJ/mol (4.8%), and passes the marks that were set beforehand.", "check_of_the_search": "Of 139 random reactions that were searched again, with 2.5 times the effort and other random starts, 0 of 263 species and 2 of 32 saddles came out over 4 kJ/mol lower. The largest fall in a barrier was 41 kJ/mol (13%). The reaction enthalpies moved by a mean of 0.1 kJ/mol (0.04%). That leaves out 1 whose repeat hadn't ended.", "products_less_reactants": {"enthalpy_at_298_K_kJ_per_mol": {"ωB97M-V": 546.9, "PBE0-D3(BJ)": 535.8, "r²SCAN-D4": 534.9, "ωB97M(2)": 555.6, "CCSD(T)": 558.6}, "agreement": "The 5 values agree on its sign. They span 24 kJ/mol, or 4% of ωB97M-V's.", "its_parts_kJ_per_mol": {"ωB97M-V electronic energy": 557.3, "spin–orbit shift": -0.8, "PBE0-D3(BJ) zero-point energy": -10.2, "heating to 298 K": 0.7}, "PBE0-D3(BJ)_entropy_at_298_K_J_per_mol_K": 165, "ωB97M-V_Gibbs_energy_at_1_bar_kJ_per_mol": {"298 K": 498, "500 K": 462, "700 K": 427}, "D3(BJ)_dispersion's_part_of_PBE0's_value_kJ_per_mol": 9.9}, "the_broken_bond_in_PBE0-D3(BJ)": {"ligand": "OSiH3", "distances_Å": {"Zr–O": 1.89}, "bond_order": 1.08, "relaxed_force_constant_N_per_m": 419, "ligand's_intrinsic_charge_e": -0.31, "ligand's_Bader_charge_e": -0.59, "electronic_energy_to_part_the_unrelaxed_fragments_kJ_per_mol": 570, "their_relaxation_afterwards_kJ_per_mol": {"the rest": -21, "the ligand": -4}}, "ceilings_on_the_rate": {"method": "A rough ceiling, as no path was searched: the equilibrium constant, times the rate at which the two products would rejoin if every collision of hard spheres 5 Å across did so, and at most kT/h. A barrier to rejoining, a change of spin or the need to line up makes the real rate lower, perhaps by powers of ten. It's the forward rate alone, in the high-pressure limit, so a small molecule at a reactor's pressure can be far slower, and a surface far faster. The rates aren't checked against measurements, and an error of 10 kJ/mol changes one 8-fold at 300 °C. The methods share their entropies, whose error can be tenfold too, and isn't in the spread.", "200 °C": {"log10_of_the_rate_per_s": {"ωB97M-V": -41.8, "PBE0-D3(BJ)": -40.6, "r²SCAN-D4": -40.5, "ωB97M(2)": -42.7, "CCSD(T)": -43.1}, "spread_across_methods_in_powers_of_ten": 2.6, "in_ωB97M-V": {"set_by": "the products' parting", "ΔH_kJ_per_mol": 545, "log10_of_the_prefactor_of_exp(−ΔH/RT)_per_s": 18.4}}, "300 °C": {"log10_of_the_rate_per_s": {"ωB97M-V": -31.2, "PBE0-D3(BJ)": -30.2, "r²SCAN-D4": -30.1, "ωB97M(2)": -32.0, "CCSD(T)": -32.3}, "spread_across_methods_in_powers_of_ten": 2.2, "in_ωB97M-V": {"set_by": "the products' parting", "ΔH_kJ_per_mol": 544, "log10_of_the_prefactor_of_exp(−ΔH/RT)_per_s": 18.4}}, "400 °C": {"log10_of_the_rate_per_s": {"ωB97M-V": -23.8, "PBE0-D3(BJ)": -22.9, "r²SCAN-D4": -22.9, "ωB97M(2)": -24.5, "CCSD(T)": -24.7}, "spread_across_methods_in_powers_of_ten": 1.8, "in_ωB97M-V": {"set_by": "the products' parting", "ΔH_kJ_per_mol": 543, "log10_of_the_prefactor_of_exp(−ΔH/RT)_per_s": 18.3}}}, "species": [{"species": "ZrCl3(OSiH3)", "name": "trichloro(siloxo)zirconium", "formula": "H3Cl3OSiZr", "spin": "singlet", "starts_relaxed": {"by the learned potential": 16, "by DFT, until clearly higher": 2}, "in_PBE0-D3(BJ)": {"bonds_to_the_centre": [{"ligand": "Cl", "count": 3, "distances_Å": {"Zr–Cl": 2.335}, "bond_order": 1.0, "relaxed_force_constant_N_per_m": 236, "ligand's_intrinsic_charge_e": -0.36}, {"ligand": "OSiH3", "count": 1, "distances_Å": {"Zr–O": 1.89}, "bond_order": 1.08, "relaxed_force_constant_N_per_m": 419, "ligand's_intrinsic_charge_e": -0.31}], "angles_degrees": {"Cl–Zr–Cl": [110, 111], "Cl–Zr–O": [108]}, "centre's_charge_e": {"intrinsic": 1.39, "Bader": 2.46}, "dipole_moment_D": 2.15, "highest_filled_level_eV": -9.39, "orbital_gap_eV": 7.29, "zero_point_energy_kJ_per_mol": 86.2, "entropy_at_298_K_J_per_mol_K": 429, "strongest_harmonic_infrared_bands_[cm⁻¹,km/mol]": [[419, 241], [717, 101], [946, 982], [1035, 337], [2241, 280]], "atoms_Å": "Zr 0.000 0.000 0.000; Cl 1.809 0.310 1.443; Cl -1.409 1.861 0.044; Cl -1.179 -1.933 0.571; Si 1.252 -0.381 -3.292; O 0.667 -0.204 -1.756; H 0.755 0.742 -4.121; H 2.732 -0.366 -3.239; H 0.770 -1.673 -3.836"}}, {"species": "ZrCl3", "name": "zirconium trichloride", "formula": "Cl3Zr", "spin": "doublet", "⟨S²⟩_in_ωB97M-V": 0.751, "starts_relaxed": {"by the learned potential": 16, "by DFT, until clearly higher": 5}, "in_PBE0-D3(BJ)": {"bonds_to_the_centre": [{"ligand": "Cl", "count": 3, "distances_Å": {"Zr–Cl": 2.327}, "bond_order": 1.03, "relaxed_force_constant_N_per_m": 235, "ligand's_intrinsic_charge_e": -0.36}], "angles_degrees": {"Cl–Zr–Cl": [120]}, "centre's_charge_e": {"intrinsic": 1.07, "Bader": 1.92}, "centre's_intrinsic_spin_population": 1.05, "dipole_moment_D": 0.0, "highest_filled_level_eV": -6.25, "orbital_gap_eV": 3.61, "zero_point_energy_kJ_per_mol": 8.6, "entropy_at_298_K_J_per_mol_K": 342, "strongest_harmonic_infrared_bands_[cm⁻¹,km/mol]": [[423, 245]], "atoms_Å": "Zr 0.000 0.000 0.000; Cl 0.529 -2.262 0.126; Cl -2.108 0.664 -0.728; Cl 1.581 1.598 0.600"}}, {"species": "OSiH3", "name": "siloxyl radical", "formula": "H3OSi", "smiles": "[O][SiH3]", "spin": "doublet", "⟨S²⟩_in_ωB97M-V": 0.754}], "run_times": ["search over shapes, conformers and spins, with the learned potential OrbMol-v2, 3 runs (4 to 9 atoms): 11 to 33 s each on 4 vCPUs (AMD EPYC).", "PBE0-D3(BJ) relaxations and vibrations, in the DFT code, 3 runs (4 to 9 atoms): 57 to 666 s each on 4 vCPUs (AMD EPYC).", "single points in four functionals, with PBE0's charges and bond orders, in the DFT code, 3 runs (4 to 9 atoms): 24 to 88 s each on 4 vCPUs (AMD EPYC).", "PBE0 single points without and with spin–orbit coupling, in the DFT code, 3 runs (4 to 9 atoms): 15 to 27 s each on 4 vCPUs (AMD EPYC).", "CCSD(T) in a triple-zeta basis, and MP2 in a quadruple-zeta one, in the DFT code (9 atoms): 79 s on 16 vCPUs (AMD EPYC).", "CCSD(T) in a triple-zeta basis, and MP2 in a quadruple-zeta one, in the DFT code (4 atoms): 82 s on 8 vCPUs (AMD EPYC).", "CCSD(T) in a triple-zeta basis, and MP2 in a quadruple-zeta one, in the DFT code (5 atoms): 19 s on 4 vCPUs (AMD EPYC).", "PBE0-D3(BJ) single points of the two unrelaxed fragments, in the DFT code (4 atoms): 17 s on 4 vCPUs (AMD EPYC)."]}